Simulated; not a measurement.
{"material": "amorphous Ta₇₁Hf₂₉ oxide", "family": "optical oxide films and glasses", "design": {"base": "Ta", "second": "Hf", "second_percent": 29, "third": null, "third_percent": 0, "fourth": null, "fourth_percent": 0}, "nominal_atomic_percent": {"Hf": 8.64, "O": 70.19, "Ta": 21.16}, "method": "One cell of this glass, which learned potentials quenched from the melt and DFT then relaxed. One cell's values scatter about the glass's. Springs kept the hot anions from pairing. So fast a quench leaves more disorder than a real glass has, and the composition may really crystallise or unmix. VASP then calculated the cells in r²SCAN+rVV10 at one k-point, without spin. A learned potential proposes how the ions follow a strain or a field, and directions in which it slides are pinned. That can leave one cell's modulus a fifth too high. The moduli are Voigt's averages, an upper bound. Neighbours are counted within 1.32 times the cation's usual distance to its three nearest anions, and their means are over the cations. The mean bond length averages each kind of bond's median. The formation energy is from the elements' crystals and molecules, with no correction. The electrons' responses are plain r²SCAN's. The spectrum is of independent electrons on a finer mesh, with the empty bands raised by HSE06's shift. Tauc's line is fitted where α is 30,000 to 200,000 per cm, and no gap is given where it ends well below the cells' lowest transitions. The index is at 633 nm, from ε∞ in a finite field, with that spectrum's dispersion.", "check_against_measurements": {"summary": "Against measurements on dense films and bulk glasses of oxides and oxynitrides, this method's mean error, and its root-mean-square error in a change, were: density 1% low and 5% (45 cases); Young's modulus 18% low and 21% (29 cases); index 1% high and 3% (34 cases); dielectric constant κ 3% low and 37% (76 cases); Tauc gap 13% low and 23% (31 cases, and 1 with no value). Over amorphous materials of all sorts, they were 1% high and 2% for 50 bond lengths, and 1% high and 13% for 53 coordination numbers. No formation energy or thermal conductivity was compared.", "properties": {"density": {"bar": "met", "least_change_taken_as_resolved": "12%"}, "Young's modulus": {"bar": "missed, with an error in a change of 21% (23% among films), against a bar of 11% and 64% for predicting no change", "least_change_taken_as_resolved": "26%"}, "refractive index": {"bar": "missed, with an error in a change of 4.1% among films, against a bar of 3.5% and 19% for predicting no change", "least_change_taken_as_resolved": "7%"}, "dielectric constant κ": {"bar": "missed, with an error in a change of 37% (45% among films), against a bar of 15% and 90% for predicting no change", "least_change_taken_as_resolved": "57%"}, "Tauc gap": {"bar": "missed, with an error in a change of 23%, against a bar of 9% and 39% for predicting no change", "least_change_taken_as_resolved": "26%"}, "mean bond length": {"bar": "missed, with an error in a change of 2.7% among films, against a bar of 2% and 22% for predicting no change", "least_change_taken_as_resolved": "4%"}, "mean coordination number": {"bar": "missed, with an error in a change of 13% (15% among films), against a bar of 10% and 69% for predicting no change", "least_change_taken_as_resolved": "17%"}}}, "atoms_in_the_cell": {"Hf": 9, "O": 73, "Ta": 22}, "density_g_per_cm3": 7.828, "youngs_modulus_gpa": 103.883, "mean_coordination": 5.839, "mean_bond_length_angstrom": 1.999, "formation_energy_ev_per_atom": -3.195, "static_dielectric_constant": 18.961, "refractive_index": 2.084, "tauc_gap_ev": 4.765, "bulk_modulus_gpa": 83.616, "shear_modulus_gpa": 40.173, "electronic_dielectric_constant": 4.177, "hse06_gap_between_levels_at_gamma_ev": 4.472, "failures": [], "structure_from_the_learned_potential": {"cubic_cell_side_angstrom": 11.386, "positions_angstrom": {"Hf": [[3.894, 10.631, 0.961], [4.167, 5.326, 1.294], [4.66, 9.985, 4.222], [3.018, 1.758, 5.502], [0.836, 10.502, 0.112], [9.051, 0.011, 0.486], [10.47, 2.723, 11.28], [1.876, 7.595, 10.677], [11.242, 2.066, 7.739]], "O": [[2.393, 2.864, 9.108], [1.015, 2.634, 0.189], [10.573, 4.213, 1.501], [0.223, 7.701, 7.132], [3.167, 6.204, 2.693], [10.315, 9.812, 1.165], [6.832, 6.262, 9.858], [4.59, 4.86, 8.932], [10.009, 9.305, 8.416], [4.914, 7.79, 4.155], [2.384, 0.221, 10.848], [2.726, 9.267, 4.183], [6.35, 1.542, 3.595], [1.783, 0.435, 4.725], [3.182, 7.743, 9.067], [10.129, 4.477, 4.521], [4.932, 5.156, 4.787], [4.317, 0.034, 2.841], [8.348, 1.478, 10.705], [9.015, 1.679, 4.212], [7.125, 6.413, 3.755], [3.718, 1.106, 7.519], [11.283, 4.657, 6.954], [1.843, 5.311, 4.776], [4.608, 2.061, 9.938], [1.094, 2.565, 6.182], [8.049, 3.996, 7.885], [9.284, 6.495, 8.605], [9.82, 6.867, 2.38], [7.806, 11.36, 2.031], [4.921, 9.716, 6.289], [7.862, 8.543, 2.128], [0.099, 10.087, 5.695], [3.443, 3.726, 0.455], [8.184, 9.885, 10.657], [3.687, 1.339, 1.076], [6.851, 3.564, 10.225], [4.992, 9.197, 2.057], [1.348, 10.772, 2.116], [0.678, 6.618, 0.658], [3.523, 3.513, 6.545], [7.112, 0.645, 6.157], [6.122, 2.028, 0.969], [6.574, 0.326, 8.918], [9.465, 7.353, 11.062], [9.765, 1.759, 1.616], [0.349, 2.832, 3.637], [3.584, 2.607, 3.794], [3.632, 6.376, 11.048], [5.234, 7.319, 7.817], [5.393, 4.018, 2.464], [6.646, 10.027, 4.18], [7.312, 8.728, 8.615], [0.81, 6.172, 9.44], [0.238, 0.178, 8.09], [9.396, 4.684, 10.82], [0.645, 9.072, 10.088], [4.608, 0.473, 5.341], [4.766, 10.119, 8.555], [2.587, 9.143, 0.427], [9.251, 10.201, 3.902], [10.723, 2.974, 9.336], [3.106, 7.346, 6.117], [5.578, 11.074, 11.236], [2.208, 9.649, 7.5], [9.462, 1.986, 6.927], [5.407, 8.389, 10.517], [0.035, 8.689, 3.479], [10.837, 0.523, 11.029], [5.836, 6.497, 1.38], [5.906, 2.37, 7.555], [7.252, 3.671, 5.307], [8.162, 3.967, 2.769]], "Ta": [[1.203, 10.222, 3.936], [7.755, 0.147, 3.867], [6.221, 7.824, 2.596], [4.925, 6.695, 9.546], [2.701, 2.217, 10.956], [7.663, 2.475, 6.652], [9.746, 8.856, 2.678], [10.341, 6.035, 0.83], [3.773, 8.551, 7.367], [6.712, 4.63, 3.75], [4.847, 1.968, 2.551], [6.242, 9.903, 9.797], [9.851, 3.009, 3.12], [5.333, 0.191, 7.187], [6.4, 1.714, 10.595], [0.489, 4.081, 5.079], [0.334, 9.778, 7.459], [4.104, 3.16, 8.241], [8.002, 4.847, 9.533], [3.581, 6.325, 4.541], [8.901, 8.382, 9.516], [11.102, 6.195, 8.0]]}}, "structure_relaxed_by_dft": {"cubic_cell_side_angstrom": 11.274, "positions_angstrom": {"Hf": [[3.949, 10.486, 0.785], [4.016, 5.242, 1.41], [4.263, 9.973, 4.241], [3.062, 1.659, 5.425], [0.759, 10.351, 0.193], [8.957, 0.005, 0.646], [10.213, 2.724, 11.217], [1.88, 7.423, 10.641], [11.181, 2.343, 7.769]], "O": [[2.367, 2.84, 8.839], [0.888, 2.696, 11.062], [10.497, 4.098, 1.604], [0.218, 7.797, 6.911], [2.856, 6.298, 2.539], [10.194, 9.719, 1.368], [6.871, 5.968, 9.621], [4.533, 4.805, 8.79], [9.996, 9.47, 8.21], [4.772, 7.885, 4.238], [2.253, 0.208, 10.679], [2.549, 8.688, 3.937], [6.221, 1.426, 3.475], [2.447, 11.081, 4.775], [3.257, 7.748, 9.131], [9.982, 4.395, 4.636], [4.635, 5.351, 4.474], [4.293, 11.211, 2.658], [8.351, 1.471, 10.682], [8.624, 1.842, 4.365], [7.101, 6.63, 4.025], [3.755, 1.048, 7.459], [0.07, 4.476, 6.954], [1.68, 5.327, 4.692], [4.582, 2.049, 9.782], [1.139, 2.37, 6.04], [8.052, 4.082, 7.452], [9.517, 6.458, 8.61], [9.667, 6.753, 2.522], [7.794, 11.2, 2.186], [4.731, 9.684, 6.236], [7.733, 8.487, 2.011], [0.065, 10.368, 5.508], [3.273, 3.668, 0.481], [8.311, 9.837, 10.582], [3.67, 1.272, 0.918], [6.969, 3.376, 9.758], [4.824, 8.947, 1.841], [1.225, 10.687, 2.186], [0.648, 6.377, 0.607], [3.606, 3.438, 6.338], [7.196, 0.522, 6.069], [6.09, 2.058, 0.853], [6.677, 0.273, 8.798], [9.342, 7.27, 11.109], [9.55, 1.771, 1.718], [0.21, 2.699, 3.598], [3.379, 2.4, 3.639], [3.723, 6.294, 11.007], [5.25, 7.286, 7.749], [5.241, 3.883, 2.447], [6.317, 9.834, 3.987], [7.588, 8.479, 8.683], [1.079, 6.182, 9.159], [0.315, 0.418, 8.043], [9.178, 4.666, 10.951], [0.228, 8.761, 10.254], [4.793, 0.579, 5.277], [4.9, 9.952, 8.5], [2.482, 9.073, 0.359], [8.945, 9.931, 4.142], [10.064, 3.224, 9.198], [2.955, 7.24, 6.219], [5.718, 10.916, 11.087], [2.145, 9.608, 7.555], [9.518, 2.07, 6.788], [5.582, 8.217, 10.481], [11.192, 8.491, 3.641], [10.735, 0.54, 11.057], [5.779, 6.239, 1.902], [5.977, 2.287, 7.335], [6.896, 3.769, 5.113], [8.03, 4.178, 2.728]], "Ta": [[1.145, 9.919, 3.887], [7.518, 0.051, 4.031], [6.11, 7.931, 2.772], [5.03, 6.574, 9.462], [2.652, 2.187, 10.718], [7.717, 2.516, 6.284], [9.492, 8.71, 2.799], [10.172, 5.916, 0.949], [3.716, 8.472, 7.398], [6.506, 4.909, 3.639], [4.786, 1.946, 2.41], [6.419, 9.679, 9.673], [9.579, 3.073, 3.147], [5.394, 0.179, 7.12], [6.427, 1.646, 10.383], [0.496, 3.937, 5.005], [0.321, 9.961, 7.286], [4.162, 3.112, 8.054], [8.2, 4.673, 9.233], [3.267, 6.559, 4.394], [9.251, 8.406, 9.578], [11.209, 6.213, 7.764]]}}, "run_times": ["melt and quench on the learned potential PET-MAD-S 1.6 (with VASP's single points, to correct its pressure), 6 runs (104 atoms): 3,588 to 7,774 s each on 4 vCPUs (AMD EPYC, Intel Xeon).", "r²SCAN+rVV10 relaxation in VASP, 6 runs (104 atoms): 629 to 4,258 s each on 16 vCPUs (AMD EPYC).", "r²SCAN response to a field in VASP, 4 runs (104 atoms): 1,179 to 2,718 s each on 16 vCPUs (AMD EPYC, Intel Xeon).", "r²SCAN+rVV10 force constants in VASP, 4 runs (104 atoms): 636 to 1,041 s each on 16 vCPUs (AMD EPYC, Intel Xeon).", "r²SCAN+rVV10 elastic constants in VASP, 6 runs (104 atoms): 995 to 1,721 s each on 16 vCPUs (AMD EPYC).", "HSE06 levels in VASP, 4 runs (104 atoms): 279 to 391 s each on 16 vCPUs (AMD EPYC, Intel Xeon).", "r²SCAN optical spectrum in VASP, 4 runs (104 atoms): 546 to 1,014 s each on 16 vCPUs (AMD EPYC)."]}